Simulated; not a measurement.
{"formula": "YPtSn3", "space_group": "I4mm", "property": "optical response and colour of a metal", "method": {"name": "r²SCAN", "program": "dft", "known_error": "In our tests on 21 metals, its reflectance near 633 nm missed the measured one by 4 percentage points in the median, but by 19 to 28 in copper, TiN and AuAl₂, and in an earlier test by 38 in VN."}, "notes": ["The spectrum is that of independent particles, without local fields or spin–orbit coupling. The free electrons' damping isn't calculated, but taken as 0.1 eV. The transitions between bands are smeared by 0.1 eV, and their lifetimes, which would smooth peaks and dips, are left out.", "A reflectance is a flat surface's at normal incidence, and the colour is that of its mirror reflection in daylight. They and ε are means over polarisations. The film is free-standing and has that mean ε, and the sunlight is AM1.5G. The sphere is far smaller than the wavelength, and a value for a range is a mean over photon energy.", "The lowest plasmon is taken as the first energy at which ε₁ rises through zero with an ε₂ under 2, or under 5 if that zero is sharp. The strongest peak of energy loss can lie far higher. Over 8 eV ε₁ often grazes zero, so the plasmon can be many eV wide, and another zero could have counted. Its energy hasn't been tested against measurement.", "The remaining notes are on the crystal's structure and ground state.", "r²SCAN puts grey tin, the reference for Sn, about 0.1 eV per atom too far below white tin, the metal (against the real difference in Mehl et al., arXiv:2010.07168). So a metal's formation energy can be about 0.1 eV too high for each Sn atom, as our fit to measured intermetallics also finds, with a wide scatter. That changes its energy above the hull only where elemental Sn is a competing phase."], "caution": "The crystal's structure or ground state is in some doubt; see the notes after the results.", "values": {"unscreened_plasma_energy_of_free_electrons_eV": 4.05, "least_unscreened_plasma_energy_over_polarisations_eV": 2.33, "polarisation_of_plasmon_and_onset": "across c", "lowest_plasmon_eV": 13.21, "interband_onset_eV": null, "reflectance_percent": {"450 nm": 60, "550 nm": 64, "633 nm": 62, "650 nm": 62}, "permittivity_at_633_nm": {"ε1": 0.54, "ε2": 34}, "interband_ε2": {"0.5 eV": 36, "0.75 eV": 38, "1 eV": 38, "1.25 eV": 37, "1.5 eV": 33, "2 eV": 33, "3 eV": 19, "5 eV": 6.6}, "colour_CIELAB": {"L*": 83, "a*": -1, "b*": 3, "C*": 3}, "sunlight_absorbed_by_an_opaque_piece_percent": 38, "daylight_through_a_10_nm_film_percent": 15, "width_of_hyperbolic_range_eV": 0.02, "absorption_of_a_small_sphere_in_water_um2_per_um3": {"400 to 700 nm": 11, "700 to 1350 nm": 3.4}, "mean_interband_ε2_from_800_to_2500_nm": 38}, "structure": {"cell": {"a": 4.868, "c": 10.713}, "sites": [["Y", "2a", 0, 0, 0], ["Pt", "2a", 0, 0, 0.3096], ["Sn", "2a", 0, 0, 0.5496], ["Sn", "4b", 0, 0.5, 0.2174]], "relaxed_in": "r²SCAN", "starting_structure": "a guess, made by putting other elements into a known structure and scaling its cell"}, "ground_state": {"method": "r²SCAN", "program": "dft", "energy_above_hull_meV_per_atom": 268, "magnetic_order": "none"}, "notes_on_the_results": {"notes": ["The free electrons' plasma energy is 4.05 eV (4.7 across c and 2.3 along c). The plasmon is given for light polarised across c, where the crystal conducts best. That polarisation's ε₁ first rises through zero at 0.77 eV, but with an ε₂ of 50 that is too damped to count as a plasmon. The lowest zero that is sharp, or has little loss, is the plasmon at 13.21 eV.", "Up to 8 eV, the mean ε₂ of the transitions between bands has a local peak of 45 at 0.6 eV. For light polarised across c, the ε₂ of the transitions between bands is already over 1 at 0.3 eV, the lowest energy that is looked at, so no onset is given. A clear window, in which it stays under 1 just above the plasmon, is looked for only where the plasmon lies under 5 eV.", "At 633 nm, by axis, ε is −5.7 + 34i across c and 13 + 33i along c. Depending on the polarisation, it reflects 65% across c and 57% along c, a contrast of 7 points by the unrounded values.", "The absorption of a small sphere of it in water has no strong, clear peak between 0.5 and 5 eV, but rises to 81 μm² per μm³ by 5 eV. The sphere's plasmon needs ε₁ near −3.5 and a small ε₂.", "From 1.25 eV to 2.45 eV, ε₁ is negative for one polarisation and positive for another, and that is the widest of several such stretches. But to count as hyperbolic it has to be larger in size than ε₂ in both, and no such range is 0.05 eV wide. Within that stretch it comes nearest at 2.05 eV, where ε is −8.8 + 32i across c and 9.2 + 33i along c.", "The remaining notes are on the crystal's structure and ground state.", "The crystal's relaxation moved far from the starting structure."]}, "run_times": {"this_property": ["r²SCAN single point with independent-particle optics (5 atoms, 512 k-points, 82 bands, k·p interpolation between the k-points): 69 s on 4 vCPUs (AMD EPYC)."]}}